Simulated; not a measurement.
{"pair": "F–Mg", "atomic_numbers": [9, 12], "series": ["Short-range repulsion between F and another atom", "Short-range repulsion between Mg and another atom"], "about": "The energy of two neutral atoms as they're pushed together, over that of the separate atoms in the same method. It sets how an ion scatters and slows in plasma etching, sputtering and implantation. Each value is that of the lowest electronic state found with the nuclei at rest. A real collision can be too fast to stay in that state, and can eject electrons, and in a solid the neighbours change the last few eV.", "method": "All-electron calculations in PySCF, spin-unrestricted, with scalar relativity (spin-free X2C), Gaussian nuclei, density fitting and no spin–orbit coupling. The basis is Dyall's uncontracted all-electron triple-zeta one, to which we added even-tempered diffuse functions, and d and f functions in its gaps. It has no counterpoise correction. Of the functionals, r²SCAN is the main one, and only ωB97M-V has a term for dispersion.", "search": "At each distance r²SCAN searched the spins and the numbers of filled σ, π, δ and φ orbitals, in the like double-zeta basis, with real orbitals and the symmetry C2v. It moved one electron at a time, tried the neighbouring distances' configurations and orbitals, and tried opposite spins on the two atoms. The other methods ranked up to twelve of its configurations within 2 eV of its lowest, in that basis. Its own lowest few and each of theirs were then run in the triple-zeta basis, where each method gives its lowest. They all start from r²SCAN's orbitals, so they can miss a state that it puts higher or lacks, as where Hartree–Fock would part the two spins further, or slide into another of the same symmetry. No solution's stability was tested, so one may be a saddle point, and too high. For each free atom, up to eight within 2 eV were run in every method. A d-block atom was also run from every high-spin filling of its s and d orbitals, and of their hybrids. Under about 100 eV, Hartree–Fock then made a like search of its own for the pair, and gives the lower of its two results. MP2 and CCSD(T) weren't run on that search's states.", "correlated_methods": "CCSD(T) is unrestricted MP2 in the triple-zeta basis, plus the difference between CCSD(T) and MP2 in the double-zeta one, without its highest empty orbitals. For the pair it's the lowest over the configurations that are lowest in r²SCAN, ωB97M-V or MP2. A run with an amplitude over 0.6 has broken down, and isn't counted, for the pair or for an atom. CCSD(T) also needs the same Hartree–Fock determinant in both bases. So under 100 eV it isn't given where a jump in the difference between their MP2 correlation energies suggests otherwise, as at about 0.2% of points. MP2 and CCSD(T) correlate all 21 electrons.", "formulas": "ZBL, Kr–C and Molière aren't calculations of this pair. They're the general screened Coulomb formulas that simulators of sputtering and implantation use, with the last two on Firsov's screening length, as in SDTrimSP's manual (Mutzke et al., report IPP 2019-02).", "numerical_checks": "A sample of 89 pairs was searched again, about twice as widely. Atoms with open d shells are the hardest to search, and there is one such atom in 39 of those pairs, and two in 14. Of the sample's 1845 distances, the second search was over 0.05 eV lower at 5 (at worst by 0.08 eV, for Mg–La at 2.2 Å, or 4% of its energy of 2.11 eV), and the first at 4 (at worst by 0.12 eV, for Br–Zr at 2 Å, or 7.1% of its energy of -1.67 eV). At 24 test geometries of 12 pairs, a much finer grid, exact integrals on the same density, and dropping fewer nearly dependent functions each moved r²SCAN's repulsion by at most 0.004 eV, and at most 0.7%.", "lab_check": "This sort of pair hasn't been checked against measurements, which we have only for pairs of noble gases. Pairs of noble gases missed our check against 26 curves of 14 pairs, which were fitted to the scattering of fast beams between 1954 and 1974, and mostly come from one review (Leonas, Sov. Phys. Usp. 15, 266 (1973)). At the middles of those curves, from 0.4 to 78 eV, r²SCAN's closest approach is off by a mean 5.4% (the mark was 5%, the signed mean is +3.7% and the worst 13%), CCSD(T)'s by 5.4% and the ZBL formula's by 9.7%. In its changes between pairs, of a mean 0.61 Å, r²SCAN is off by 21% (the mark was a third), with the right sign in 219 of the 222 over 0.1 Å.", "doubts": ["Some of these results are doubtful; see the notes after them."], "free_atoms_in_r²SCAN": {"F": {"spin": 1, "highest_filled_level_eV": -10.77}, "Mg": {"spin": 0, "highest_filled_level_eV": -4.82}}, "energies_eV": [{"distance_Å": 0.1, "r²SCAN": 8214.5, "LDA": 8207.0, "PBE0": 8214.3, "ωB97M-V": 8216.9, "Hartree–Fock": 8219.6, "MP2": 8215.6, "CCSD(T)": 8215.9, "ZBL": 7873.6, "Kr–C": 8274.0, "Molière": 7893.5}, {"distance_Å": 0.125, "r²SCAN": 5766.0, "LDA": 5758.0, "PBE0": 5765.5, "ωB97M-V": 5767.7, "Hartree–Fock": 5770.6, "MP2": 5766.5, "CCSD(T)": 5766.8, "ZBL": 5503.1, "Kr–C": 5812.0, "Molière": 5556.0}, {"distance_Å": 0.15, "r²SCAN": 4260.9, "LDA": 4252.6, "PBE0": 4260.1, "ωB97M-V": 4262.1, "Hartree–Fock": 4266.3, "MP2": 4261.4, "CCSD(T)": 4261.8, "ZBL": 4036.1, "Kr–C": 4287.6, "Molière": 4104.8}, {"distance_Å": 0.2, "r²SCAN": 2577.8, "LDA": 2570.0, "PBE0": 2577.1, "ωB97M-V": 2578.8, "Hartree–Fock": 2583.1, "MP2": 2579.0, "CCSD(T)": 2579.2, "ZBL": 2382.6, "Kr–C": 2570.2, "Molière": 2468.1}, {"distance_Å": 0.25, "r²SCAN": 1675.8, "LDA": 1669.4, "PBE0": 1675.5, "ωB97M-V": 1677.0, "Hartree–Fock": 1681.4, "MP2": 1677.6, "CCSD(T)": 1677.7, "ZBL": 1524.2, "Kr–C": 1676.2, "Molière": 1620.1}, {"distance_Å": 0.3, "r²SCAN": 1122.8, "LDA": 1117.7, "PBE0": 1122.8, "ωB97M-V": 1124.4, "Hartree–Fock": 1127.4, "MP2": 1124.5, "CCSD(T)": 1124.9, "ZBL": 1028.4, "Kr–C": 1154.9, "Molière": 1129.7}, {"distance_Å": 0.35, "r²SCAN": 769.7, "LDA": 765.2, "PBE0": 769.5, "ωB97M-V": 770.9, "Hartree–Fock": 772.7, "MP2": 770.7, "CCSD(T)": 771.0, "ZBL": 721.3, "Kr–C": 827.0, "Molière": 823.4}, {"distance_Å": 0.4, "r²SCAN": 540.2, "LDA": 536.1, "PBE0": 539.8, "ωB97M-V": 540.9, "Hartree–Fock": 542.1, "MP2": 540.8, "CCSD(T)": 540.8, "ZBL": 521.4, "Kr–C": 609.5, "Molière": 620.6}, {"distance_Å": 0.45, "r²SCAN": 388.1, "LDA": 384.3, "PBE0": 387.6, "ωB97M-V": 388.6, "Hartree–Fock": 389.5, "MP2": 388.5, "CCSD(T)": 388.4, "ZBL": 386.2, "Kr–C": 459.3, "Molière": 479.8}, {"distance_Å": 0.5, "r²SCAN": 285.5, "LDA": 282.0, "PBE0": 285.0, "ωB97M-V": 286.0, "Hartree–Fock": 286.8, "MP2": 285.7, "CCSD(T)": 285.7, "ZBL": 291.9, "Kr–C": 352.4, "Molière": 378.5}, {"distance_Å": 0.6, "r²SCAN": 166.2, "LDA": 163.2, "PBE0": 165.6, "ωB97M-V": 166.5, "Hartree–Fock": 167.3, "MP2": 166.3, "CCSD(T)": 166.3, "ZBL": 175.1, "Kr–C": 216.5, "Molière": 246.0}, {"distance_Å": 0.7, "r²SCAN": 106.6, "LDA": 104.0, "PBE0": 106.1, "ωB97M-V": 106.8, "Hartree–Fock": 107.7, "MP2": 106.8, "CCSD(T)": 106.8, "ZBL": 110.4, "Kr–C": 139.2, "Molière": 166.6}, {"distance_Å": 0.8, "r²SCAN": 72.86, "LDA": 70.52, "PBE0": 72.77, "ωB97M-V": 73.14, "Hartree–Fock": 75.27, "MP2": 73.46, "CCSD(T)": 73.52, "ZBL": 72.3, "Kr–C": 92.66, "Molière": 115.9}, {"distance_Å": 0.9, "r²SCAN": 45.89, "LDA": 43.94, "PBE0": 45.87, "ωB97M-V": 46.19, "Hartree–Fock": 47.82, "MP2": 46.52, "CCSD(T)": 46.43, "ZBL": 48.76, "Kr–C": 63.46, "Molière": 82.18}, {"distance_Å": 1.0, "r²SCAN": 26.15, "LDA": 24.64, "PBE0": 26.2, "ωB97M-V": 26.52, "Hartree–Fock": 27.82, "MP2": 26.03, "CCSD(T)": 26.46, "ZBL": 33.66, "Kr–C": 44.48, "Molière": 59.12}, {"distance_Å": 1.1, "r²SCAN": 13.1, "LDA": 11.94, "PBE0": 13.22, "ωB97M-V": 13.53, "Hartree–Fock": 14.43, "MP2": 12.9, "CCSD(T)": 13.35, "ZBL": 23.69, "Kr–C": 31.77, "Molière": 42.99}, {"distance_Å": 1.2, "r²SCAN": 5.159, "LDA": 4.202, "PBE0": 5.334, "ωB97M-V": 5.611, "Hartree–Fock": 6.386, "MP2": 4.964, "CCSD(T)": 5.408, "ZBL": 16.94, "Kr–C": 23.05, "Molière": 31.54}, {"distance_Å": 1.3, "r²SCAN": 0.455, "LDA": -0.365, "PBE0": 0.67, "ωB97M-V": 0.917, "Hartree–Fock": 1.66, "MP2": 0.27, "CCSD(T)": 0.718, "ZBL": 12.28, "Kr–C": 16.95, "Molière": 23.31}, {"distance_Å": 1.4, "r²SCAN": -2.254, "LDA": -2.979, "PBE0": -2.011, "ωB97M-V": -1.791, "Hartree–Fock": -1.036, "MP2": -2.432, "CCSD(T)": -1.976, "ZBL": 9.019, "Kr–C": 12.59, "Molière": 17.33}, {"distance_Å": 1.5, "r²SCAN": -3.742, "LDA": -4.399, "PBE0": -3.48, "ωB97M-V": -3.283, "Hartree–Fock": -2.495, "MP2": -3.914, "CCSD(T)": -3.45, "ZBL": 6.697, "Kr–C": 9.438, "Molière": 12.95}], "closest_approach": {"about": "The turning point of a head-on collision with that energy in the centre-of-mass frame, by interpolating each method's energies.", "values": [{"energy_eV": 1, "distance_Å": {"r²SCAN": 1.285, "LDA": 1.264, "PBE0": 1.291, "ωB97M-V": 1.298, "Hartree–Fock": 1.32, "MP2": 1.28, "CCSD(T)": 1.292, "ZBL": 2.232, "Kr–C": 2.352, "Molière": 2.435}, "formulas'_errors_in_%_of_r²SCAN's_distance": {"ZBL": 73.7, "Kr–C": 83.0, "Molière": 89.5}, "of_the_methods_but_Hartree–Fock": {"spread_in_%_of_r²SCAN's_distance": 2.6, "against_ZBL": "all stop the atoms closer together"}}, {"energy_eV": 3, "distance_Å": {"r²SCAN": 1.239, "LDA": 1.222, "PBE0": 1.243, "ωB97M-V": 1.249, "Hartree–Fock": 1.266, "MP2": 1.236, "CCSD(T)": 1.245, "ZBL": 1.789, "Kr–C": 1.922, "Molière": 2.023}, "formulas'_errors_in_%_of_r²SCAN's_distance": {"ZBL": 44.3, "Kr–C": 55.1, "Molière": 63.3}, "of_the_methods_but_Hartree–Fock": {"spread_in_%_of_r²SCAN's_distance": 2.2, "against_ZBL": "all stop the atoms closer together"}}, {"energy_eV": 10, "distance_Å": {"r²SCAN": 1.133, "LDA": 1.121, "PBE0": 1.135, "ωB97M-V": 1.138, "Hartree–Fock": 1.149, "MP2": 1.131, "CCSD(T)": 1.136, "ZBL": 1.366, "Kr–C": 1.48, "Molière": 1.59}, "formulas'_errors_in_%_of_r²SCAN's_distance": {"ZBL": 20.5, "Kr–C": 30.6, "Molière": 40.3}, "of_the_methods_but_Hartree–Fock": {"spread_in_%_of_r²SCAN's_distance": 1.6, "against_ZBL": "all stop the atoms closer together"}}, {"energy_eV": 30, "distance_Å": {"r²SCAN": 0.977, "LDA": 0.968, "PBE0": 0.977, "ωB97M-V": 0.979, "Hartree–Fock": 0.987, "MP2": 0.977, "CCSD(T)": 0.979, "ZBL": 1.032, "Kr–C": 1.118, "Molière": 1.216}, "formulas'_errors_in_%_of_r²SCAN's_distance": {"ZBL": 5.6, "Kr–C": 14.4, "Molière": 24.5}, "of_the_methods_but_Hartree–Fock": {"spread_in_%_of_r²SCAN's_distance": 1.1, "against_ZBL": "all stop the atoms closer together"}}, {"energy_eV": 100, "distance_Å": {"r²SCAN": 0.716, "LDA": 0.71, "PBE0": 0.715, "ωB97M-V": 0.717, "Hartree–Fock": 0.72, "MP2": 0.717, "CCSD(T)": 0.717, "ZBL": 0.723, "Kr–C": 0.781, "Molière": 0.842}, "formulas'_errors_in_%_of_r²SCAN's_distance": {"ZBL": 0.9, "Kr–C": 9.0, "Molière": 17.6}, "of_the_methods_but_Hartree–Fock": {"spread_in_%_of_r²SCAN's_distance": 1.0, "against_ZBL": "all stop the atoms closer together"}}, {"energy_eV": 300, "distance_Å": {"r²SCAN": 0.4916, "LDA": 0.4897, "PBE0": 0.4913, "ωB97M-V": 0.4919, "Hartree–Fock": 0.4924, "MP2": 0.4918, "CCSD(T)": 0.4917, "ZBL": 0.495, "Kr–C": 0.532, "Molière": 0.553}, "formulas'_errors_in_%_of_r²SCAN's_distance": {"ZBL": 0.7, "Kr–C": 8.2, "Molière": 12.4}, "of_the_methods_but_Hartree–Fock": {"spread_in_%_of_r²SCAN's_distance": 0.4, "against_ZBL": "all stop the atoms closer together"}}, {"energy_eV": 1000, "distance_Å": {"r²SCAN": 0.315, "LDA": 0.3144, "PBE0": 0.315, "ωB97M-V": 0.3152, "Hartree–Fock": 0.3156, "MP2": 0.3152, "CCSD(T)": 0.3153, "ZBL": 0.3038, "Kr–C": 0.321, "Molière": 0.3186}, "formulas'_errors_in_%_of_r²SCAN's_distance": {"ZBL": -3.6, "Kr–C": 1.9, "Molière": 1.1}, "of_the_methods_but_Hartree–Fock": {"spread_in_%_of_r²SCAN's_distance": 0.3, "against_ZBL": "all stop the atoms farther apart"}}, {"energy_eV": 3000, "distance_Å": {"r²SCAN": 0.1839, "LDA": 0.1836, "PBE0": 0.1838, "ωB97M-V": 0.1839, "Hartree–Fock": 0.184, "MP2": 0.1839, "CCSD(T)": 0.1839, "ZBL": 0.177, "Kr–C": 0.1838, "Molière": 0.1796}, "formulas'_errors_in_%_of_r²SCAN's_distance": {"ZBL": -3.8, "Kr–C": 0.0, "Molière": -2.3}, "of_the_methods_but_Hartree–Fock": {"spread_in_%_of_r²SCAN's_distance": 0.2, "against_ZBL": "all stop the atoms farther apart"}}]}, "momentum_transfer_cross_section": {"about": "The classical scattering integral of 1 − cos θ over the impact area, at that energy in the centre-of-mass frame, by our own quadrature. A calculated curve counts only where it's positive, so the pair's attraction is left out. The nuclear stopping is the energy that the moving atom loses to one at rest, integrated over the impact area, and so is that area times half its loss in a head-on collision. It's for the elements' mean masses, and leaves out electronic stopping.", "values": [{"energy_eV": 100, "area_Å²": {"r²SCAN": 2.1, "LDA": 2.06, "PBE0": 2.1, "ωB97M-V": 2.1, "Hartree–Fock": 2.14, "MP2": 2.11, "CCSD(T)": 2.11, "ZBL": 2.08, "Kr–C": 2.43, "Molière": 2.88}, "formulas'_errors_in_%_of_r²SCAN's_area": {"ZBL": -0.9, "Kr–C": 15.9, "Molière": 37.1}, "nuclear_stopping": {"F on Mg": {"energy_in_the_laboratory_eV": 178, "eV_Å²": {"r²SCAN": 184.0, "ZBL": 182.0}}, "Mg on F": {"energy_in_the_laboratory_eV": 228, "eV_Å²": {"r²SCAN": 236.0, "ZBL": 233.0}}}}, {"energy_eV": 300, "area_Å²": {"r²SCAN": 1.02, "LDA": 1.01, "PBE0": 1.02, "ωB97M-V": 1.02, "Hartree–Fock": 1.02, "MP2": 1.02, "CCSD(T)": 1.02, "ZBL": 1.02, "Kr–C": 1.19, "Molière": 1.34}, "formulas'_errors_in_%_of_r²SCAN's_area": {"ZBL": 0.5, "Kr–C": 16.8, "Molière": 31.6}, "nuclear_stopping": {"F on Mg": {"energy_in_the_laboratory_eV": 534, "eV_Å²": {"r²SCAN": 268.0, "ZBL": 269.0}}, "Mg on F": {"energy_in_the_laboratory_eV": 684, "eV_Å²": {"r²SCAN": 343.0, "ZBL": 345.0}}}}, {"energy_eV": 1000, "area_Å²": {"r²SCAN": 0.431, "LDA": 0.428, "PBE0": 0.431, "ωB97M-V": 0.431, "Hartree–Fock": 0.432, "MP2": 0.431, "CCSD(T)": 0.431, "ZBL": 0.414, "Kr–C": 0.471, "Molière": 0.484}, "formulas'_errors_in_%_of_r²SCAN's_area": {"ZBL": -3.8, "Kr–C": 9.3, "Molière": 12.4}, "nuclear_stopping": {"F on Mg": {"energy_in_the_laboratory_eV": 1782, "eV_Å²": {"r²SCAN": 378.0, "ZBL": 363.0}}, "Mg on F": {"energy_in_the_laboratory_eV": 2279, "eV_Å²": {"r²SCAN": 484.0, "ZBL": 465.0}}}}, {"energy_eV": 3000, "area_Å²": {"r²SCAN": 0.169, "LDA": 0.168, "PBE0": 0.169, "ωB97M-V": 0.169, "Hartree–Fock": 0.17, "MP2": 0.169, "CCSD(T)": 0.169, "ZBL": 0.156, "Kr–C": 0.171, "Molière": 0.167}, "formulas'_errors_in_%_of_r²SCAN's_area": {"ZBL": -7.9, "Kr–C": 1.2, "Molière": -1.5}, "nuclear_stopping": {"F on Mg": {"energy_in_the_laboratory_eV": 5345, "eV_Å²": {"r²SCAN": 445.0, "ZBL": 410.0}}, "Mg on F": {"energy_in_the_laboratory_eV": 6838, "eV_Å²": {"r²SCAN": 569.0, "ZBL": 524.0}}}}]}, "electronic_states": {"about": "In r²SCAN. The screening is the energy as a share of the bare nuclei's repulsion. The spin is the excess of electrons with one spin over those with the other, or 2S. Where S² is well over S(S + 1), the determinant mixes several spin states, and its spin needn't be the true ground state's. Other methods' spins are given where their lowest configuration's differs. A dipole is positive if the second atom's end is. The next configuration's energy is over the lowest's, and is given only where one that was run lies within 1 eV. It has to differ in its numbers of σ, π, δ or φ electrons, or of doubly filled orbitals.", "values": [{"distance_Å": 0.1, "screening": 0.528, "electrons": "12 σ, 9 π", "spin": 3, "S²": 3.75, "highest_filled_level_eV": -2.49, "dipole_D": 2.36, "spin_in_other_methods": {"ωB97M-V": 1, "MP2": 1, "CCSD(T)": 1}, "next_configuration_eV": 0.12, "starts_tried": 17}, {"distance_Å": 0.125, "screening": 0.463, "electrons": "12 σ, 9 π", "spin": 1, "S²": 0.76, "highest_filled_level_eV": -0.88, "dipole_D": -0.29, "next_configuration_eV": 0.48, "starts_tried": 14}, {"distance_Å": 0.15, "screening": 0.411, "electrons": "12 σ, 9 π", "spin": 1, "S²": 0.75, "highest_filled_level_eV": -1.79, "dipole_D": -0.82, "starts_tried": 7}, {"distance_Å": 0.2, "screening": 0.332, "electrons": "12 σ, 9 π", "spin": 1, "S²": 0.76, "highest_filled_level_eV": -5.47, "dipole_D": -0.98, "starts_tried": 6}, {"distance_Å": 0.25, "screening": 0.269, "electrons": "12 σ, 9 π", "spin": 1, "S²": 0.77, "highest_filled_level_eV": -8.21, "dipole_D": -0.56, "next_configuration_eV": 0.42, "starts_tried": 10}, {"distance_Å": 0.3, "screening": 0.217, "electrons": "11 σ, 10 π", "spin": 3, "S²": 3.75, "highest_filled_level_eV": -6.57, "dipole_D": -0.42, "spin_in_other_methods": {"ωB97M-V": 1, "CCSD(T)": 1}, "next_configuration_eV": 0.59, "starts_tried": 8}, {"distance_Å": 0.35, "screening": 0.173, "electrons": "11 σ, 10 π", "spin": 3, "S²": 3.75, "highest_filled_level_eV": -5.49, "dipole_D": -1.35, "spin_in_other_methods": {"LDA": 1, "ωB97M-V": 1, "CCSD(T)": 1}, "next_configuration_eV": 0.41, "starts_tried": 10}, {"distance_Å": 0.4, "screening": 0.139, "electrons": "11 σ, 10 π", "spin": 3, "S²": 3.75, "highest_filled_level_eV": -4.93, "dipole_D": -1.85, "spin_in_other_methods": {"LDA": 1, "PBE0": 1, "ωB97M-V": 1, "CCSD(T)": 1}, "next_configuration_eV": 0.11, "starts_tried": 12}, {"distance_Å": 0.45, "screening": 0.112, "electrons": "12 σ, 9 π", "spin": 1, "S²": 0.78, "highest_filled_level_eV": -4.23, "dipole_D": -3.1, "spin_in_other_methods": {"Hartree–Fock": 3}, "next_configuration_eV": 0.21, "starts_tried": 11}, {"distance_Å": 0.5, "screening": 0.0918, "electrons": "12 σ, 9 π", "spin": 1, "S²": 0.78, "highest_filled_level_eV": -3.9, "dipole_D": -3.26, "spin_in_other_methods": {"Hartree–Fock": 3}, "next_configuration_eV": 0.53, "starts_tried": 10}, {"distance_Å": 0.6, "screening": 0.0641, "electrons": "12 σ, 9 π", "spin": 1, "S²": 0.77, "highest_filled_level_eV": -3.4, "dipole_D": -3.35, "starts_tried": 10}, {"distance_Å": 0.7, "screening": 0.048, "electrons": "12 σ, 9 π", "spin": 1, "S²": 0.77, "highest_filled_level_eV": -3.04, "dipole_D": -3.38, "starts_tried": 9}, {"distance_Å": 0.8, "screening": 0.0375, "electrons": "13 σ, 8 π", "spin": 1, "S²": 0.76, "highest_filled_level_eV": -2.67, "dipole_D": 1.06, "next_configuration_eV": 0.37, "starts_tried": 7}, {"distance_Å": 0.9, "screening": 0.0266, "electrons": "13 σ, 8 π", "spin": 1, "S²": 0.76, "highest_filled_level_eV": -3.75, "dipole_D": -1.62, "starts_tried": 7}, {"distance_Å": 1.0, "screening": 0.0168, "electrons": "13 σ, 8 π", "spin": 1, "S²": 0.75, "highest_filled_level_eV": -3.86, "dipole_D": 0.48, "starts_tried": 6}, {"distance_Å": 1.1, "screening": 0.00927, "electrons": "13 σ, 8 π", "spin": 1, "S²": 0.75, "highest_filled_level_eV": -4.18, "dipole_D": 0.91, "starts_tried": 6}, {"distance_Å": 1.2, "screening": 0.00398, "electrons": "13 σ, 8 π", "spin": 1, "S²": 0.75, "highest_filled_level_eV": -4.34, "dipole_D": 1.15, "starts_tried": 6}, {"distance_Å": 1.3, "screening": 0.00038, "electrons": "13 σ, 8 π", "spin": 1, "S²": 0.75, "highest_filled_level_eV": -4.47, "dipole_D": 1.43, "starts_tried": 6}, {"distance_Å": 1.4, "screening": -0.00203, "electrons": "13 σ, 8 π", "spin": 1, "S²": 0.75, "highest_filled_level_eV": -4.59, "dipole_D": 1.74, "starts_tried": 6}, {"distance_Å": 1.5, "screening": -0.00361, "electrons": "13 σ, 8 π", "spin": 1, "S²": 0.75, "highest_filled_level_eV": -4.72, "dipole_D": 2.1, "starts_tried": 6}]}, "convergence_with_the_basis": [{"distance_Å": 0.2, "r²SCAN_eV": {"double_zeta": 2595.6, "triple_zeta": 2577.8, "quadruple_zeta": 2577.3}, "triple_over_quadruple_in_%": 0.0}, {"distance_Å": 0.5, "r²SCAN_eV": {"double_zeta": 288.5, "triple_zeta": 285.5, "quadruple_zeta": 285.3}, "triple_over_quadruple_in_%": 0.1}, {"distance_Å": 1.0, "r²SCAN_eV": {"double_zeta": 26.28, "triple_zeta": 26.15, "quadruple_zeta": 26.14}, "triple_over_quadruple_in_%": 0.0}, {"distance_Å": 1.2, "r²SCAN_eV": {"double_zeta": 5.206, "triple_zeta": 5.159, "quadruple_zeta": 5.157}, "triple_over_quadruple_in_%": 0.0}], "against_VASP": {"about": "How close VASP's PAW files can come. These are other runs than those above: r²SCAN without spin and with Fermi smearing of 0.3 eV, for the pair and its atoms, so that both codes treat spin and occupations alike. The values are free energies. VASP had its PBE-made files, a cubic box of 11 Å and the stated cutoff. Its error is against PySCF with all electrons, and includes those of its frozen cores, its overlapping spheres, its cutoff and its box, and that of PySCF's basis. The box's reached 3.5% in tests with Cs, at 3 eV. VASP's error is given as a percentage only where the all-electron repulsion is over 3 eV. A null is a run that didn't converge or finish, as VASP's may not where its spheres overlap far.", "values": [{"distance_Å": 0.6, "all_electrons_eV": 165.4, "VASP_eV": {"F and Mg at 400 eV": 116.6, "F and Mg_pv at 500 eV": 231.6, "F_h_GW and Mg_sv_GW at 900 eV": 195.1}, "error_in_%": {"F and Mg at 400 eV": -29.5, "F and Mg_pv at 500 eV": 40.0, "F_h_GW and Mg_sv_GW at 900 eV": 18.0}}, {"distance_Å": 0.7, "all_electrons_eV": 105.7, "VASP_eV": {"F and Mg at 400 eV": 77.92, "F and Mg_pv at 500 eV": 138.4, "F_h_GW and Mg_sv_GW at 900 eV": 116.4}, "error_in_%": {"F and Mg at 400 eV": -26.3, "F and Mg_pv at 500 eV": 30.9, "F_h_GW and Mg_sv_GW at 900 eV": 10.1}}, {"distance_Å": 0.8, "all_electrons_eV": 72.09, "VASP_eV": {"F and Mg at 400 eV": 52.8, "F and Mg_pv at 500 eV": 82.94, "F_h_GW and Mg_sv_GW at 900 eV": 75.6}, "error_in_%": {"F and Mg at 400 eV": -26.7, "F and Mg_pv at 500 eV": 15.1, "F_h_GW and Mg_sv_GW at 900 eV": 4.9}}, {"distance_Å": 0.9, "all_electrons_eV": 45.38, "VASP_eV": {"F and Mg at 400 eV": 35.21, "F and Mg_pv at 500 eV": 47.59, "F_h_GW and Mg_sv_GW at 900 eV": 46.86}, "error_in_%": {"F and Mg at 400 eV": -22.4, "F and Mg_pv at 500 eV": 4.9, "F_h_GW and Mg_sv_GW at 900 eV": 3.3}}, {"distance_Å": 1.0, "all_electrons_eV": 25.54, "VASP_eV": {"F and Mg at 400 eV": 21.81, "F and Mg_pv at 500 eV": 25.99, "F_h_GW and Mg_sv_GW at 900 eV": 26.24}, "error_in_%": {"F and Mg at 400 eV": -14.6, "F and Mg_pv at 500 eV": 1.7, "F_h_GW and Mg_sv_GW at 900 eV": 2.7}}, {"distance_Å": 1.1, "all_electrons_eV": 12.58, "VASP_eV": {"F and Mg at 400 eV": 11.75, "F and Mg_pv at 500 eV": 12.99, "F_h_GW and Mg_sv_GW at 900 eV": 12.92}, "error_in_%": {"F and Mg at 400 eV": -6.6, "F and Mg_pv at 500 eV": 3.3, "F_h_GW and Mg_sv_GW at 900 eV": 2.7}}, {"distance_Å": 1.2, "all_electrons_eV": 4.665, "VASP_eV": {"F and Mg at 400 eV": 4.735, "F and Mg_pv at 500 eV": 5.112, "F_h_GW and Mg_sv_GW at 900 eV": 4.853}, "error_in_%": {"F and Mg at 400 eV": 1.5, "F and Mg_pv at 500 eV": 9.6, "F_h_GW and Mg_sv_GW at 900 eV": 4.0}}, {"distance_Å": 1.3, "all_electrons_eV": -0.025, "VASP_eV": {"F and Mg at 400 eV": 0.181, "F and Mg_pv at 500 eV": 0.331, "F_h_GW and Mg_sv_GW at 900 eV": 0.084}}, {"distance_Å": 1.4, "all_electrons_eV": -2.725, "VASP_eV": {"F and Mg at 400 eV": -2.586, "F and Mg_pv at 500 eV": -2.487, "F_h_GW and Mg_sv_GW at 900 eV": -2.659}}, {"distance_Å": 1.5, "all_electrons_eV": -4.207, "VASP_eV": {"F and Mg at 400 eV": -4.142, "F and Mg_pv at 500 eV": -4.057, "F_h_GW and Mg_sv_GW at 900 eV": -4.167}}, {"distance_Å": 1.6, "all_electrons_eV": -4.945, "VASP_eV": {"F and Mg at 400 eV": -4.922, "F and Mg_pv at 500 eV": -4.853, "F_h_GW and Mg_sv_GW at 900 eV": -4.922}}, {"distance_Å": 1.8, "all_electrons_eV": -5.254, "VASP_eV": {"F and Mg at 400 eV": -5.25, "F and Mg_pv at 500 eV": -5.21, "F_h_GW and Mg_sv_GW at 900 eV": -5.243}}]}, "notes_on_the_results": {"doubts": ["At 0.125 Å the outermost electron's level is bound by under 1 eV, if at all, so the basis may hold it too tightly."]}, "run_times": ["a free atom's levels in PySCF, in r²SCAN and then Hartree–Fock, to choose its frozen core, 2 runs (1 atoms): 2 to 3 s each on 16 vCPUs (AMD EPYC).", "all-electron runs of a free atom in PySCF: a search of its configurations in r²SCAN, and then LDA, PBE0, ωB97M-V, Hartree–Fock, MP2 and CCSD(T), 2 runs (1 atoms): 5 to 51 s each on 16 vCPUs (AMD EPYC).", "all-electron runs of the pair at each distance in PySCF: a search of its configurations in r²SCAN, and then LDA, PBE0, ωB97M-V, Hartree–Fock, MP2 and CCSD(T) (2 atoms): 639 s on 16 vCPUs (AMD EPYC).", "a search of the pair's configurations, in all-electron Hartree–Fock in PySCF (2 atoms): 27 s on 16 vCPUs (Intel Xeon).", "all-electron r²SCAN single points without spin in PySCF, of the pair and its atoms (2 atoms): 31 s on 16 vCPUs (Intel Xeon)."]}